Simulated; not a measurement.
{"formula": "Ba2BiTaO6", "space_group": "C2/m", "property": "large polarons", "method": {"name": "r²SCAN, by Fröhlich's model and Feynman's solution of it, from the band masses, the Born charges and the vibrations at Γ", "program": "dft", "known_error": "In our tests on six simple semiconductors and halides, the electrons' coupling lay within 20% of the value that follows from measurements in five (listed by Devreese, arXiv:cond-mat/0004497) and was half of it in CuCl (whose measured phonon we took from memory), and holes, edges of d or f bands and compounds of Pb, Bi or Po weren't tested."}, "notes": ["Spin–orbit coupling is left out. Where the edge is made of the p, d or f levels of Bi or Ta, it can change a mass severalfold, and the other values change with the mass.", "Masses are in electron masses, at the polar phonons' energy from each band edge, and α is the Fröhlich coupling. The model leaves out short-range forces, which can trap a carrier whatever its α.", "Here k is in the reciprocal vectors of the cell that is given.", "The remaining notes are on the crystal's structure and ground state.", "With spin–orbit coupling a gap in r²SCAN is usually too narrow, so it needn't be nearer the real one than the gap without."], "values": {"electron_frohlich_coupling": 1.99, "electron_polaron_binding_meV": 139, "electron_polaron_mass_m_e": 0.8, "hole_frohlich_coupling": null, "hole_polaron_binding_meV": null, "hole_polaron_mass_m_e": null, "mean_longitudinal_polar_phonon_meV": 68}, "structure": {"cell": {"a": 10.462, "b": 6.046, "c": 6.11, "beta": 125.29}, "sites": [["Ba", "4i", 0.2488, 0, 0.7442], ["Bi", "2a", 0, 0, 0], ["Ta", "2d", 0, 0.5, 0.5], ["O", "4i", 0.2712, 0, 0.2073], ["O", "8j", 0.0347, 0.2678, 0.3073]], "relaxed_in": "r²SCAN", "starting_structure": "a calculated one from the Materials Project"}, "ground_state": {"method": "r²SCAN", "program": "dft", "energy_above_hull_meV_per_atom": 10, "magnetic_order": "none"}, "notes_on_the_results": {"notes": ["ε∞ is 5.14 and ε₀ is 107, and 1/ε∞ − 1/ε₀, as a mean over directions, is 0.185. The longitudinal polar modes that screen most lie between 41 and 79 meV.", "Electrons, at the zone-boundary point k = (1, 0, −0.5): the conductivity mass is 0.53, and α uses ⟨√m⟩² = 0.56. Summed over the polar modes, α is 1.99, and with a mean phonon of 68 meV the length √(ħ/2mω) is 10.0 Å. The polaron is bound by 139 meV, and its mass is 0.80. Another valley at the zone-boundary point k = (0, 0, 0.5), 0.09 eV further from the gap, is left out.", "Holes, at the zone-boundary point k = (0.5, 0.5, 0): the conductivity mass is 0.42, and α uses ⟨√m⟩² = 0.44. Summed over the polar modes, α is 1.76, and with a mean phonon of 68 meV the length √(ħ/2mω) is 11.4 Å. The polaron is bound by 122 meV, and its mass is 0.60. None of these numbers for the holes counts as a value, since in r²SCAN another valley at the zone-boundary point k = (0, 0, 0.5), or a flat stretch of the band, lies within 0.05 eV of their edge, and the model leaves that out.", "The remaining notes are on the crystal's structure and ground state.", "Without spin–orbit coupling, a wide gap in r²SCAN of an oxide of Bi is typically within about 10% of the measured edge of absorption."]}, "run_times": {"this_property": ["r²SCAN DFPT Γ-point phonons, permittivity and Born charges with their ground state (10 atoms, 105 k-points, 105-point k-mesh for the density and further k-points of its own for the field's response): 30 s on 16 vCPUs (AMD EPYC).", "r²SCAN DFPT Γ-point phonons with their ground state (10 atoms, 7×7×7 k-mesh): 33 s on 16 vCPUs (AMD EPYC).", "r²SCAN single point with band energies, 7 runs (10 atoms, 4×4×4 k-mesh): from 9 s (bands at 1 k-point) to 22 s (bands at 105 k-points) on 4 vCPUs (Intel Xeon), summing to 97 s.", "r²SCAN single point with band energies (10 atoms, 4×4×4 k-mesh, bands at 189 k-points): 10 s on 16 vCPUs (AMD EPYC).", "Together these used 26 vCPU-minutes."]}}